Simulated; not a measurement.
{"formula": "La2Ge3Si", "space_group": "Fmmm", "property": "optical response and colour of a metal", "method": {"name": "r²SCAN", "program": "dft", "known_error": "In our tests on 21 metals, its reflectance near 633 nm missed the measured one by 4 percentage points in the median, but by 19 to 28 in copper, TiN and AuAl₂, and in an earlier test by 38 in VN."}, "notes": ["The spectrum is that of independent particles, without local fields or spin–orbit coupling. The free electrons' damping isn't calculated, but taken as 0.1 eV. The transitions between bands are smeared by 0.1 eV, and their lifetimes, which would smooth peaks and dips, are left out.", "A reflectance is a flat surface's at normal incidence, and the colour is that of its mirror reflection in daylight. They and ε are means over polarisations. The film is free-standing and has that mean ε, and the sunlight is AM1.5G. The sphere is far smaller than the wavelength, and a value for a range is a mean over photon energy.", "r²SCAN misplaces the f levels of La, so the transitions from or to them are unreliable.", "The lowest plasmon is taken as the first energy at which ε₁ rises through zero with an ε₂ under 2, or under 5 if that zero is sharp. The strongest peak of energy loss can lie far higher. Over 8 eV ε₁ often grazes zero, so the plasmon can be many eV wide, and another zero could have counted. Its energy hasn't been tested against measurement."], "caution": "The crystal's structure or ground state is in some doubt; see the notes after the results.", "structure": {"cell": {"a": 8.15, "b": 8.702, "c": 16.017}, "sites": [["La", "8f", 0.25, 0.25, 0.25], ["La", "8h", 0, 0.2509, 0], ["Ge", "8i", 0, 0, 0.1771], ["Ge", "16n", 0.2482, 0, 0.4166], ["Si", "8i", 0, 0, 0.3335]], "relaxed_in": "r²SCAN", "starting_structure": "a calculated one from the Alexandria database"}, "values": {"unscreened_plasma_energy_of_free_electrons_eV": 4.48, "least_unscreened_plasma_energy_over_polarisations_eV": 3.0, "polarisation_of_plasmon_and_onset": "along c", "lowest_plasmon_eV": 13.6, "interband_onset_eV": null, "reflectance_percent": {"450 nm": 50, "550 nm": 51, "633 nm": 52, "650 nm": 54}, "permittivity_at_633_nm": {"ε1": -3.6, "ε2": 15}, "interband_ε2": {"0.5 eV": 70, "0.75 eV": 41, "1 eV": 30, "1.25 eV": 27, "1.5 eV": 23, "2 eV": 15, "3 eV": 13, "5 eV": 7.7}, "plasmonic_quality_−ε1/ε2_at_633_nm": 0.23, "colour_CIELAB": {"L*": 76, "a*": 0, "b*": 0, "C*": 0}, "sunlight_absorbed_by_an_opaque_piece_percent": 40, "daylight_through_a_10_nm_film_percent": 28, "width_of_hyperbolic_range_eV": 0.0, "absorption_of_a_small_sphere_in_water_um2_per_um3": {"400 to 700 nm": 16, "700 to 1350 nm": 5.6}, "mean_interband_ε2_from_800_to_2500_nm": 35}, "ground_state": {"method": "r²SCAN", "program": "dft", "energy_above_hull_meV_per_atom": 62, "magnetic_order": "none"}, "notes_on_the_results": {"notes": ["The free electrons' plasma energy is 4.48 eV (4.1 along a, 3.0 along b and 5.9 along c). The plasmon is given for light polarised along c, where the crystal conducts best. With the transitions between bands, the lowest plasmon lies at 13.60 eV, where that polarisation's ε₁ rises through zero and ε₂, with the free electrons' part, is 0.29.", "For light polarised along c, the ε₂ of the transitions between bands is already over 1 at 0.3 eV, the lowest energy that is looked at, so no onset is given. A clear window, in which it stays under 1 just above the plasmon, is looked for only where the plasmon lies under 5 eV.", "At 633 nm, by axis, ε is −3.0 + 16i along a, 0.71 + 8.5i along b and −8.5 + 22i along c. Depending on the polarisation, it reflects 54% along a, 38% along b and 63% along c, a contrast of 25 points.", "The absorption of a small sphere of it in water has no strong, clear peak between 0.5 and 5 eV, but rises to 64 μm² per μm³ by 5 eV. The sphere's plasmon needs ε₁ near −3.5 and a small ε₂.", "From 1.93 eV to 4.35 eV, ε₁ is negative for one polarisation and positive for another, and that is the widest of several such stretches. But to count as hyperbolic it has to be larger in size than ε₂ in both, and no such range is 0.05 eV wide. Within that stretch it comes nearest at 2.42 eV, where ε is −1.1 + 15i along a, 5.5 + 11i along b and −9.7 + 19i along c.", "The remaining notes are on the crystal's structure and ground state.", "Another structure of this formula, one from OQMD in space group Imm2, lies 32 meV per atom below the crystal."]}, "run_times": {"this_property": ["r²SCAN single point with independent-particle optics (12 atoms, 243 k-points, 197 bands, k·p interpolation between the k-points): 4.8 min on 4 vCPUs (Intel Xeon)."]}}